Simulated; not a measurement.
{"formula": "BaPt(SO4)2", "space_group": "C2/m", "property": "elastic stiffness", "method": {"name": "r²SCAN, from the stresses under strains of about 1% with the atoms relaxed, at 0 K", "program": "dft", "known_error": "In our tests of r²SCAN on semiconductors and insulators without moments, the bulk modulus was typically 6% from the measured one (167 crystals), and the shear modulus 4%, mostly too high (57)."}, "notes": ["The constants are the independent ones, in Voigt's notation, with x along a and y in the plane of a and b.", "The first three moduli are a polycrystal's, as Hill's means of Reuss's and Voigt's bounds, and they give the sound speeds and the Debye temperature. The hydrostatic bulk modulus is a single crystal's, in the limit of zero pressure. The minimum conductivity is Cahill's estimate of what vibrations alone would carry in the same solid fully disordered, at high temperature, and isn't the crystal's.", "An elastically stable crystal can still have unstable vibrations.", "The values leave out spin–orbit coupling.", "The remaining notes are on the crystal's structure and ground state.", "In our tests on compounds of Rh, Ir, Pd, Pt or Au with oxygen or a halogen, the gap in r²SCAN was typically 30 to 50% narrower than HSE06's, which may itself be too wide."], "caution": "Some of these results are doubtful; see the notes after them.", "structure": {"cell": {"a": 10.57, "b": 5.048, "c": 8.212, "beta": 119.53}, "sites": [["Ba", "2a", 0, 0, 0], ["Pt", "2c", 0, 0, 0.5], ["S", "4i", 0.406, 0, 0.23], ["O", "4i", 0.2853, 0, 0.2657], ["O", "4i", 0.3672, 0, 0.032], ["O", "8j", 0.0027, 0.2592, 0.3145]], "relaxed_in": "r²SCAN", "starting_structure": "a calculated one from the Alexandria database"}, "values": {"bulk_modulus_GPa": 32.2, "shear_modulus_GPa": 13.9, "young_modulus_GPa": 36.5, "poisson_ratio": 0.31, "elastically_stable": true, "elastic_constants_GPa": {"C11": 21.9, "C12": 19.3, "C13": 18.6, "C22": 156, "C23": 43.1, "C33": 49.4, "C44": 31.0, "C55": 14.4, "C66": 8.4, "C15": 3.2, "C25": -9.1, "C35": -10.5, "C46": -11.4}, "density_g_per_cm3": 4.57, "hydrostatic_bulk_modulus_GPa": 21.2, "bulk_modulus_bounds_GPa": [21.2, 43.3], "shear_modulus_bounds_GPa": [7.3, 20.5], "universal_anisotropy_index": 10, "bulk_over_shear_modulus": 2.31, "young_moduli_along_x_y_z_GPa": [10.6, 118, 19.2], "linear_compressibilities_along_x_y_z_per_TPa": [46.7, -0.13, 0.67], "longitudinal_sound_speed_km_per_s": 3.33, "transverse_sound_speed_km_per_s": 1.75, "mean_sound_speed_km_per_s": 1.95, "debye_temperature_K": 231, "minimum_lattice_thermal_conductivity_W_per_m_K": 0.6}, "ground_state": {"method": "r²SCAN", "program": "dft", "energy_above_hull_meV_per_atom": 30, "magnetic_order": "none"}, "notes_on_the_results": {"notes": ["The crystal is so anisotropic that its polycrystal's moduli are only a rough guide."]}, "run_times": {"this_property": ["r²SCAN relaxation in a fixed cell for the elastic constants, 9 runs (12 atoms, 100 k-points): from 10 s (3 steps) to 24 s (7 steps) on 16 vCPUs (AMD EPYC), summing to 2.5 min."]}}